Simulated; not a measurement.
{"property": "binding energies and charge levels of a defect pair", "host": "crystalline InGaZnO₄, with Ga and Zn ordered in rows", "formula": "InGaZnO4", "space_group": "P2/m", "defect": "Li on a site of Zn next to Sn on a site of In", "symbol": "Li_Zn–Sn_In", "method": "The defects' values and the gaps are calculated by DFT, and not measured. The main ones are the hybrid HSE06's, with PBE0's and r²SCAN's beside them where those were obtained. The program is the DFT code, a plane-wave PAW code, at 420 eV, with one mean-value k-point in each supercell. In every functional the cell is held at r²SCAN's lattice, and the host's sites and the distances between them are r²SCAN's. At each charge r²SCAN relaxed many starts in the small cell (sites, bonds made or broken, spins and random moves), and the best of those in the main cell. HSE06 then relaxed the best few at the charges that might be stable, with further starts where a carrier might settle on one atom. PBE0, whose gap is wider, relaxed HSE06's lowest states again. Charged cells have Kumagai and Oba's correction (Phys. Rev. B 89, 195205), by our own code, with the static permittivity. Band edges are the perfect crystal's in the same functional, a hybrid's from a coarse mesh plus r²SCAN's change to a fine one, and they aren't shifted to the measured gap. As a check of the size, r²SCAN's lowest structures were relaxed again in the large cell. There is no spin–orbit coupling, dispersion term or vibrational energy. Each run's spin is collinear and fixed. Open shells with no net spin were tried only on dangling bonds in a covalent crystal, or where some moments had turned over by themselves. Holes on separate anions were mostly tried only with parallel spins, so their net spin is undecided.", "known_error": "Against 60 measured levels of pairs, most of them in Si and none a deep one in an oxide, this method's HSE06 missed by 0.09 eV on average and by at most 0.42, so close levels or spins may be in the wrong order, and 14 of the 60 came out metastable or at or beyond a band's edge. Against 18 measured binding energies HSE06 missed by 0.21 eV on average and by at most 0.74, nearly always binding too strongly. Other functionals' values weren't checked against measurements. Levels in wide-gap oxides and nitrides are probably less sure, since they move with the share of exact exchange. The large cell moved about 95% of r²SCAN's levels and bindings by 0.09 eV or less, though it tends to move a layered host's further. Searching 61 defects again, with three times the random moves, found a lower state in HSE06 for 5 of them, by 0.2 to 0.5 eV, and at 7 of 183 stable charges.", "definitions": "The two parts are nearest neighbours of their kinds of site, and an interstitial lies beside its partner or on an atom beside it. A binding energy is the separate parts' energy less the pair's, so it's positive where they attract. At a fixed charge the parts share it in the cheapest way that their counted states allow, which may leave a hole (h⁺) or an electron (e⁻) to the crystal. At a given Fermi level each has its own stable charge, and electrons come and go at that level. A neutral defect is the lowest of its neutral state and its charged ones with their carriers given to the crystal, at the band's edge or self-trapped. Each charge has the lowest sites, shape and spin that were found for it, so a level may join states on unlike sites. Levels are thermodynamic. Stable charges, structures and unlabelled values are HSE06's. A level at or just beyond an edge is of a localised state, and may lie inside the real gap, above all where HSE06's is too narrow. Another functional's values are for the same charges, from its own valence band, and may lie outside its own gap. They're left out where no such state was obtained in it, or its lowest isn't counted. A state isn't counted if a carrier has over 30% of its weight spread on the far half of the atoms, so shallow, hydrogen-like levels are missing, and such a donor or acceptor shows as charged across the gap. Nor is one in which the host breaks down at an extreme charge, by joining its anions with more holes than the parts bring or by further atoms leaving their sites, though most that have a milder charge's shape do count, as do most pairs with v_O at +2. Such states weren't searched in full. A state's energy is its cell's less the perfect cell's, with its electrons exchanged at the valence band's top and no reservoir for its atoms. Its nearest atoms are in Å from its middle. An atom's moment is the spin in its share of the cell, which can be a neighbour's dangling bond's. A small v is a vacancy.", "notes_with_values_in_HSE06_unless_they_name_another_method": [], "band_gap_eV": {"HSE06": 2.98, "PBE0": 3.68, "r2SCAN": 1.78}, "binding_energies": {"at_fixed_charge": [{"reaction": "Li_Zn(+1) + Sn_In(+1) → Li_Zn–Sn_In(+2)", "binding_eV": {"HSE06": -0.14, "PBE0": -0.14}}, {"reaction": "Li_Zn(0) + Sn_In(+1) → Li_Zn–Sn_In(+1)", "binding_eV": {"HSE06": -0.05, "PBE0": -0.06}}, {"reaction": "Li_Zn(-1) + Sn_In(+1) → Li_Zn–Sn_In(0)", "binding_eV": {"HSE06": 0.35, "PBE0": 0.35, "r2SCAN": 0.35, "r2SCAN_in_the_large_cell": 0.35}}], "by_fermi_level_in_HSE06": [{"fermi_level": "the valence band's top", "reaction": "Li_Zn(+1) + Sn_In(+1) → Li_Zn–Sn_In(+2)", "binding_eV": {"HSE06": -0.14}}, {"fermi_level": "mid-gap", "reaction": "Li_Zn(-1) + Sn_In(+1) → Li_Zn–Sn_In(0)", "binding_eV": {"HSE06": 0.35}}, {"fermi_level": "the conduction band's bottom", "reaction": "Li_Zn(-1) + Sn_In(+1) → Li_Zn–Sn_In(0)", "binding_eV": {"HSE06": 0.35}}], "between_neutral_defects_in_HSE06": {"binding_eV": {"HSE06": 2.74}, "with_their_carriers_in_the_crystal": ["Sn_In(+1)"]}}, "stable_charges_in_HSE06": [2, 1, 0], "charge_transition_levels": [{"transition": "(+2/+1)", "above_valence_band_eV": {"HSE06": 0.1, "PBE0": 0.48}, "below_conduction_band_in_HSE06_eV": 2.88}, {"transition": "(+1/0)", "above_valence_band_eV": {"HSE06": 0.19, "PBE0": 0.58}, "below_conduction_band_in_HSE06_eV": 2.79}], "parts_alone": {"Li_Zn": {"stable_charges_in_HSE06": [1, 0, -1], "charge_transition_levels": [{"transition": "(+1/0)", "above_valence_band_eV": {"HSE06": 0.19, "PBE0": 0.57}, "below_conduction_band_in_HSE06_eV": 2.79}, {"transition": "(0/-1)", "above_valence_band_eV": {"HSE06": 0.6, "PBE0": 0.98, "r2SCAN": 0.1}, "below_conduction_band_in_HSE06_eV": 2.39}]}, "Sn_In": {"stable_charges_in_HSE06": [1], "charge_transition_levels": []}}, "states": [{"method": "HSE06", "charge": 2, "stable_for_fermi_levels_eV": [0.0, 0.1], "net_spin_μB": 2, "structure": "One Li lies on a 5-fold site of Zn, with 5 O at 1.88 to 2.30 Å. One Sn lies on a 6-fold site of In, with 6 O at 2.06 to 2.14 Å. Those two atoms are 3.44 Å apart. Its largest moments, in μB, are 0.85 on O and 0.81 on O.", "energy_eV": {"HSE06": 2686.399}, "of_which_Kumagai_Oba_correction_eV": 0.378, "nearest_atoms": ["Li -0.77 0.45 1.47", "Sn 0.77 -0.45 -1.47", "O 0.84 -0.42 1.92", "O -0.77 2.42 1.57", "O -0.83 0.43 -0.51", "O 0.74 -2.28 -0.51", "O 2.36 -1.33 -2.47", "O 0.81 1.36 -2.50", "O -2.61 -0.52 1.63", "O 2.35 0.46 -0.39", "O -0.79 -1.37 -2.62", "O -0.83 0.61 3.76"], "next_state_found": {"method": "HSE06", "higher_by_eV": {"HSE06": 0.41}, "net_spin_μB": 2, "structure": "One Li lies on a 5-fold site of Zn, with 5 O at 1.94 to 2.38 Å. One Sn lies on a 6-fold site of In, with 6 O at 2.05 to 2.14 Å. Those two atoms are 3.48 Å apart. Its largest moments, in μB, are 0.30 on O, 0.26 on O, 0.24 on O and 0.17 on O."}}, {"method": "HSE06", "charge": 1, "stable_for_fermi_levels_eV": [0.1, 0.19], "net_spin_μB": 1, "structure": "One Sn lies on a 6-fold site of In, with 6 O at 2.06 to 2.14 Å. One Li lies on a 5-fold site of Zn, with 5 O at 1.92 to 2.35 Å. Those two atoms are 3.49 Å apart. Its largest moments, in μB, are 0.81 on O.", "energy_eV": {"HSE06": 2686.5}, "of_which_Kumagai_Oba_correction_eV": 0.068, "nearest_atoms": ["Sn -0.05 0.91 -1.49", "Li 0.05 -0.91 1.49", "O 0.01 0.96 1.90", "O 1.66 -1.89 1.88", "O -0.10 -0.90 -0.51", "O -1.65 1.82 -0.53", "O 1.54 0.04 -2.50", "O -0.02 2.73 -2.50", "O 1.52 1.84 -0.41", "O -1.63 0.03 -2.63", "O -1.81 -1.99 1.63", "O -0.01 -0.95 3.84"], "next_state_found": {"method": "HSE06", "higher_by_eV": {"HSE06": 0.07}, "net_spin_μB": 1, "structure": "One Li lies on a 5-fold site of Zn, with 5 O at 1.94 to 2.42 Å. One Sn lies on a 6-fold site of In, with 6 O at 2.05 to 2.14 Å. Those two atoms are 3.48 Å apart. Its largest moments, in μB, are 0.29 on O, 0.20 on O and 0.11 on O."}}, {"method": "HSE06", "charge": 0, "stable_for_fermi_levels_eV": [0.19, 2.98], "net_spin_μB": 0, "structure": "One Sn lies on a 6-fold site of In, with 6 O at 2.04 to 2.14 Å. One Li lies on a 5-fold site of Zn, with 5 O at 1.96 to 2.43 Å. Those two atoms are 3.52 Å apart.", "energy_eV": {"HSE06": 2686.691}, "of_which_Kumagai_Oba_correction_eV": 0, "nearest_atoms": ["Sn 0.00 0.94 -1.49", "Li 0.00 -0.94 1.49", "O 0.06 0.98 1.92", "O 1.70 -1.86 1.89", "O -0.03 -0.86 -0.52", "O -1.73 -1.94 1.75", "O -1.60 1.84 -0.52", "O 1.60 0.08 -2.50", "O 0.02 2.76 -2.49", "O 1.57 1.87 -0.40", "O -1.58 0.05 -2.63", "O 0.08 -0.91 3.91"], "next_state_found": {"method": "HSE06", "higher_by_eV": {"HSE06": 0.04}, "net_spin_μB": 0, "structure": "One Li lies on a 5-fold site of Zn, with 5 O at 1.97 to 2.41 Å. One Sn lies on a 6-fold site of In, with 6 O at 2.04 to 2.12 Å. Those two atoms are 3.55 Å apart."}}], "search": {"charges_tried": [-2, -1, 0, 1, 2], "r2SCAN_relaxations_in_the_small_cell": 198, "r2SCAN_relaxations_in_the_main_cell": 11, "HSE06_relaxations": 15}, "host_crystal": {"lattice": "relaxed in r²SCAN", "primitive_cell_Å": ["6.6339 0.0247 0.0277", "-1.6478 2.8541 0.0000", "1.6985 0.9806 8.6079"], "atoms_Å": ["Ga 1.6543 2.8578 0.0470", "In 1.6927 2.8800 5.5759", "Ga 0.0327 1.9216 2.4968", "O 1.6350 2.8467 2.2002", "O 0.0520 1.9327 0.3436", "O 6.6606 1.9428 4.4664", "O 5.0066 0.9878 6.7130", "Zn 1.6929 0.9774 8.5639", "In 5.0097 2.8923 5.5897", "Zn 3.3403 1.9285 2.5878", "O 5.0529 2.9173 2.3209", "O 3.2680 1.8868 0.2505", "O 3.3670 1.9440 4.5695", "O 1.6662 0.9620 6.5822"], "static_permittivity_in_r2SCAN_xx_yy_zz": [9.2, 9.1, 17.2], "supercells": {"small": {"atoms": 84, "nearest_image_Å": 9.9}, "main": {"atoms": 168, "nearest_image_Å": 13.2, "matrix": [[-2, -3, 1], [0, 3, -1], [-1, -3, -1]], "k_point": [0.147, 0.187, -0.292]}, "large": {"atoms": 336, "nearest_image_Å": 17.3}}}, "run_times": ["search of many r²SCAN relaxations, four at a time, in the small cell, 8 runs (84 atoms): 496 to 2,010 s each on 16 vCPUs (AMD EPYC).", "r²SCAN relaxation, in the main cell, 12 runs: 75 to 359 s each on 8 vCPUs (AMD EPYC).", "HSE06 band edges, in the primitive cell (14 atoms): 20 s on 32 vCPUs (AMD EPYC).", "r²SCAN band edges, in the primitive cell, 2 runs (14 atoms): 8 to 75 s each on 32 vCPUs (AMD EPYC).", "HSE06 relaxation, in the main cell, 16 runs: 7 to 38 s each on one H100.", "r²SCAN relaxation, in the large cell: 64 s on 32 vCPUs (AMD EPYC).", "r²SCAN relaxation, in the large cell, 2 runs: 7 to 12 s each on one H100.", "PBE0 relaxation, in the main cell, 4 runs: 7 to 15 s each on one H100.", "PBE0 band edges, in the primitive cell (14 atoms): 19 s on 32 vCPUs (AMD EPYC)."]}